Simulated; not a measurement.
{"formula": "Hf2ZrFe3", "space_group": "P4/mmm", "property": "electric field gradients and quadrupole couplings", "method": {"name": "r²SCAN", "program": "dft", "known_error": "In our tests on 74 crystals, none a known magnet or with a U, 83 quadrupole couplings lay typically 10% from the measured ones, but small ones can be far off, and in four salts with nearly degenerate d orbitals Fe's Mössbauer splittings were mostly 1.6 to 3 times too large."}, "notes": ["The gradients are for atoms at rest. Vzz is the tensor's principal value of largest size. A coupling is the size of eQVzz/h, for the isotope's tabulated quadrupole moment Q (Stone, IAEA, INDC(NDS)-0833, 2021). A site's number counts its element's sites in the structure's order.", "Spin–orbit coupling is left out, which can move the gradients at and beside Hf. In our tests it moved some heavy elements' by next to nothing, and Bi's in Bi₂Se₃ by over half.", "The gradients are those of the magnetic state, whose order, uneven filling of the orbitals or slight distortion can give a site a gradient or an asymmetry that the structure's symmetry forbids. Where it makes a site's atoms differ, the largest is given. An NQR line leaves out the hyperfine field of that order, which would split it.", "The remaining notes are on the crystal's structure and ground state.", "r²SCAN puts the magnetic metals Cr, Fe and Co too low in energy beside many of their compounds, so one that has been made can seem unstable, most of all where that element is among its competing phases.", "r²SCAN can give a metal moments that are too large, or that the real one lacks, and can choose the wrong order."], "caution": "Some of these results are doubtful; see the notes after them.", "structure": {"cell": {"a": 3.163, "c": 9.374}, "sites": [["Hf", "2g", 0, 0, 0.3344], ["Zr", "1a", 0, 0, 0], ["Fe", "1d", 0.5, 0.5, 0.5], ["Fe", "2h", 0.5, 0.5, 0.1687]], "relaxed_in": "r²SCAN", "starting_structure": "a calculated one from the Alexandria database"}, "values": {"sites": {"Hf": {"Vzz_1e21_V_per_m2": 3.27, "asymmetry": 0.0, "Vzz_axis": "along c", "isotope": "177Hf", "quadrupole_coupling_size_MHz": 266, "highest_NQR_line_MHz": 57.0}, "Zr": {"Vzz_1e21_V_per_m2": 0.22, "asymmetry": 0.0, "isotope": "91Zr", "quadrupole_coupling_size_MHz": 0.916, "highest_NQR_line_MHz": 0.275}, "Fe1": {"Vzz_1e21_V_per_m2": -0.52, "asymmetry": 0.0}, "Fe2": {"Vzz_1e21_V_per_m2": -0.34, "asymmetry": 0.0}}}, "ground_state": {"method": "r²SCAN", "program": "dft", "energy_above_hull_meV_per_atom": 106, "magnetic_order": "antiferromagnetic"}, "notes_on_the_results": {"notes": ["At Zr, Fe1 and Fe2, a coarser mesh of k-points may change the gradient by up to a quarter, or by 0.04 × 10²¹ V/m² where it is small."]}, "run_times": {"this_property": ["r²SCAN single point with electric field gradients, 2 runs (12 atoms, spin-polarised): 28 s (484 k-points) and 52 s (1,024 k-points) on 16 vCPUs (AMD EPYC)."]}}